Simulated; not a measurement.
{"material": "amorphous Ta₀.₉Al₀.₁O₁.₇₅N₀.₄₄ on Si", "family": "amorphous insulators on silicon, germanium and other cubic channels", "design": {"channel": "Si", "host": "Ta", "guest": "Al", "share": 0.1, "nitrogen": 0.2}, "what": "one periodic stack of amorphous Ta₀.₉Al₀.₁O₁.₇₅N₀.₄₄ and Si(001), with two interfaces", "formula": "Al4Ta33N19O76Si88", "method": "A stack is periodic, with two abrupt interfaces on Si(001), and has no native oxide, interlayer, hydrogen or fixed charge. The insulator has just enough extra anions to take the electrons of the faces' cut bonds. The insulator was melted and quenched between the faces by the learned potential PET-MAD, with every mass set to 25 u, under restraints that keep the channel whole, its back bonds free of anions, the anions apart and the film unpolarised. Then r²SCAN relaxed it for up to about eight steps at one k-point, with the channel's inner planes held, and lined up the two sides by the potentials at their atoms. The insulator's edges are medians over 6 cells of the glass alone, which PET-MAD quenched and r²SCAN relaxed. They are from PBE0 with 1/ε∞ of exact exchange, in one snapshot of PET-MAD's zero-point and 300 K vibrations. The channel's edges are HSE06's at r²SCAN's lattice, with the valence edge raised as spin–orbit coupling raises r²SCAN's. The code is our DFT code, but for the channel's lattice and spin–orbit shift and the glass's ε∞, which are VASP's.", "check_against_measurements": {"summary": "This method failed its check, against internal photoemission from one group on 12 channels and photoemission from seven groups on silicon. Between channels, a change in the insulator's conduction edge over the channel's valence edge was 0.68 eV off (root mean square), where 0.5 was allowed and predicting no change gives 0.70. A change of insulator was 0.69 eV off for electrons, against 0.64, and 0.87 for holes, against 0.92. Without silica, both were about twice as far off as predicting no change. Against internal photoemission, the conduction edges of insulators other than silica lay 0.5 eV too low on silicon, on average, and 0.5 eV too high on germanium. Barriers for holes were 0.7 eV too high on average, and Al₂O₃'s and HfO₂'s on silicon 0.9 to 2.3 eV too high. Nine of the alloy channels weren't compared, SiGe among them. The channel's gap, which the barrier for electrons subtracts, is unchecked, as are the density, the permittivity and the bonds.", "properties": {}}, "caveats": ["The potential feels no long-range field, and it sets where the ions near the interface end up, and so the interface's dipole. Melting eight pairs again in r²SCAN moved their mean barriers by up to 0.7 eV, and the standard errors leave that out.", "A stack has a gap if r²SCAN gives it over 0.3 eV at its one k-point. The others are averaged in, and the mean is unsound if they are the majority.", "By our own rule, a cell is partly crystallised if its cations' strongest Bragg peak is over half a perfect crystal's. Glassy ones have 0.15 to 0.4 of it, and some lie between.", "The hybrid's gaps of these glasses can miss those of real films by about 2 eV either way. Silica's is 9.9 eV against a measured 8.9 (Afanas'ev and Stesmans, 2000)."], "against_photoemission": "This very pair wasn't compared. In the check's Ta₂O₅ on Si, the barrier for holes is 0.53 eV above one group's measured value. Nitrogen moves the valence edge, and this design may miss by another amount.", "this_stack": {"electron_barrier_ev": 0.428, "hole_barrier_ev": 2.803, "r2scan_gap_at_one_k_point_ev": 0.55}, "mean_of_all_stacks": {"electron_barrier_ev": 0.437, "hole_barrier_ev": 2.794, "percent_with_a_gap": 80.0}, "partly_crystallised": false, "strongest_bragg_peak_of_the_cations": 0.286, "mean_atom_of_the_channel_faces": {"bonds_to_insulator_anions": 2.0, "bonds_to_insulator_cations": 0.125, "bonds_along_the_face": 0.0, "share_with_under_four_bonds": 0.0}, "largest_force_left_ev_angstrom": 0.147, "quench_ps": 13.8, "structure_from_learned_potential": {"lattice_angstrom": [[10.88, 0.0, 0.0], [0.0, 10.88, 0.0], [0.0, 0.0, 33.347]], "sites_fractional": [["Si", 0.9741, 0.9813, 0.407], ["Si", 0.2711, 0.2709, 0.4047], ["Si", 0.0228, 0.5162, 0.4143], ["Si", 0.2249, 0.7287, 0.4084], ["Si", 0.5167, 0.0201, 0.3999], ["Si", 0.7191, 0.2282, 0.4063], ["Si", 0.4723, 0.4787, 0.4099], ["Si", 0.7666, 0.7785, 0.4061], ["Si", 0.123, 0.3798, 0.3684], ["Si", 0.3723, 0.1292, 0.3633], ["Si", 0.1204, 0.8733, 0.3678], ["Si", 0.37, 0.6231, 0.3684], ["Si", 0.6196, 0.3788, 0.3682], ["Si", 0.8722, 0.1283, 0.3676], ["Si", 0.6255, 0.8742, 0.3635], ["Si", 0.875, 0.6211, 0.3718], ["Si", 0.0001, 0.2517, 0.3275], ["Si", 0.2461, 0.9973, 0.3264], ["Si", 0.9965, 0.7461, 0.3274], ["Si", 0.2484, 0.4999, 0.3262], ["Si", 0.5016, 0.2534, 0.325], ["Si", 0.7519, 0.0026, 0.3251], ["Si", 0.4965, 0.7458, 0.3266], ["Si", 0.7503, 0.5012, 0.3284], ["Si", 0.125, 0.125, 0.2855], ["Si", 0.375, 0.375, 0.2855], ["Si", 0.125, 0.625, 0.2855], ["Si", 0.375, 0.875, 0.2855], ["Si", 0.625, 0.125, 0.2855], ["Si", 0.875, 0.375, 0.2855], ["Si", 0.625, 0.625, 0.2855], ["Si", 0.875, 0.875, 0.2855], ["Si", 0.0, 0.0, 0.2447], ["Si", 0.25, 0.25, 0.2447], ["Si", 0.0, 0.5, 0.2447], ["Si", 0.25, 0.75, 0.2447], ["Si", 0.5, 0.0, 0.2447], ["Si", 0.75, 0.25, 0.2447], ["Si", 0.5, 0.5, 0.2447], ["Si", 0.75, 0.75, 0.2447], ["Si", 0.125, 0.375, 0.2039], ["Si", 0.375, 0.125, 0.2039], ["Si", 0.125, 0.875, 0.2039], ["Si", 0.375, 0.625, 0.2039], ["Si", 0.625, 0.375, 0.2039], ["Si", 0.875, 0.125, 0.2039], ["Si", 0.625, 0.875, 0.2039], ["Si", 0.875, 0.625, 0.2039], ["Si", 0.0, 0.25, 0.1631], ["Si", 0.25, 0.0, 0.1631], ["Si", 0.0, 0.75, 0.1631], ["Si", 0.25, 0.5, 0.1631], ["Si", 0.5, 0.25, 0.1631], ["Si", 0.75, 0.0, 0.1631], ["Si", 0.5, 0.75, 0.1631], ["Si", 0.75, 0.5, 0.1631], ["Si", 0.125, 0.125, 0.1223], ["Si", 0.375, 0.375, 0.1223], ["Si", 0.125, 0.625, 0.1223], ["Si", 0.375, 0.875, 0.1223], ["Si", 0.625, 0.125, 0.1223], ["Si", 0.875, 0.375, 0.1223], ["Si", 0.625, 0.625, 0.1223], ["Si", 0.875, 0.875, 0.1223], ["Si", 0.9991, 0.9993, 0.0791], ["Si", 0.2489, 0.2527, 0.081], ["Si", 0.9964, 0.499, 0.0812], ["Si", 0.2468, 0.7578, 0.0824], ["Si", 0.4958, 0.0022, 0.0804], ["Si", 0.7577, 0.2461, 0.0818], ["Si", 0.4969, 0.5018, 0.0826], ["Si", 0.7528, 0.749, 0.0807], ["Si", 0.1229, 0.3776, 0.0402], ["Si", 0.3682, 0.1279, 0.0387], ["Si", 0.1292, 0.8773, 0.038], ["Si", 0.3717, 0.6334, 0.0437], ["Si", 0.6312, 0.3774, 0.046], ["Si", 0.875, 0.1239, 0.0361], ["Si", 0.6275, 0.8778, 0.0414], ["Si", 0.8751, 0.6211, 0.0388], ["Si", 0.0207, 0.236, 0.9966], ["Si", 0.2284, 0.0261, 0.9939], ["Si", 0.0168, 0.733, 0.9993], ["Si", 0.226, 0.534, 0.0043], ["Si", 0.5262, 0.2378, 0.0066], ["Si", 0.7215, 0.0193, 0.9967], ["Si", 0.5148, 0.7367, 0.0038], ["Si", 0.7239, 0.5122, 0.9998], ["Ta", 0.8562, 0.8342, 0.6618], ["Ta", 0.1309, 0.6009, 0.6807], ["Al", 0.8569, 0.8588, 0.9274], ["N", 0.7392, 0.4041, 0.8748], ["N", 0.3024, 0.2723, 0.5952], ["O", 0.0021, 0.2325, 0.697], ["O", 0.6531, 0.6637, 0.5416], ["O", 0.8132, 0.5463, 0.7628], ["O", 0.1003, 0.2953, 0.7739], ["O", 0.6172, 0.1264, 0.9924], ["N", 0.9849, 0.5274, 0.9017], ["N", 0.6095, 0.5116, 0.6114], ["N", 0.8821, 0.5605, 0.5572], ["Ta", 0.6079, 0.3654, 0.9211], ["Ta", 0.408, 0.1628, 0.5506], ["Al", 0.5826, 0.8346, 0.7215], ["Ta", 0.0443, 0.2211, 0.8241], ["O", 0.1243, 0.6251, 0.4226], ["O", 0.7532, 0.5272, 0.4863], ["O", 0.5282, 0.0181, 0.9065], ["O", 0.0979, 0.8045, 0.8279], ["N", 0.6974, 0.1363, 0.8318], ["Ta", 0.2767, 0.8947, 0.7166], ["O", 0.2757, 0.8923, 0.7725], ["Ta", 0.3966, 0.907, 0.915], ["O", 0.4042, 0.2299, 0.8158], ["O", 0.8652, 0.731, 0.832], ["O", 0.5213, 0.5368, 0.4525], ["Ta", 0.9645, 0.4709, 0.7672], ["O", 0.4394, 0.0113, 0.5223], ["N", 0.2917, 0.9789, 0.9512], ["O", 0.0258, 0.0362, 0.4485], ["N", 0.7507, 0.4407, 0.9531], ["O", 0.3728, 0.3706, 0.4215], ["Ta", 0.1591, 0.5338, 0.9252], ["Ta", 0.709, 0.2194, 0.5057], ["O", 0.2204, 0.9549, 0.4978], ["O", 0.2088, 0.198, 0.4415], ["O", 0.4585, 0.9668, 0.4413], ["O", 0.9781, 0.7935, 0.8929], ["O", 0.7464, 0.2426, 0.6536], ["Ta", 0.4636, 0.6183, 0.8429], ["N", 0.6173, 0.8967, 0.7714], ["O", 0.1303, 0.0886, 0.5912], ["O", 0.6502, 0.8895, 0.8554], ["O", 0.3209, 0.2767, 0.7383], ["Ta", 0.1391, 0.2573, 0.5626], ["O", 0.235, 0.966, 0.6635], ["O", 0.3076, 0.9086, 0.8657], ["O", 0.5369, 0.5223, 0.9008], ["O", 0.481, 0.7543, 0.498], ["Ta", 0.1446, 0.1041, 0.4853], ["Ta", 0.8613, 0.1436, 0.6814], ["O", 0.8706, 0.8784, 0.4186], ["N", 0.0521, 0.5053, 0.7203], ["O", 0.745, 0.2749, 0.4516], ["N", 0.831, 0.3125, 0.5324], ["O", 0.7399, 0.7441, 0.9169], ["O", 0.3811, 0.4621, 0.8379], ["O", 0.9823, 0.4572, 0.4569], ["O", 0.1755, 0.0567, 0.7305], ["O", 0.4704, 0.2779, 0.8925], ["Ta", 0.1638, 0.2183, 0.7226], ["O", 0.6958, 0.7454, 0.4484], ["O", 0.0665, 0.4134, 0.5434], ["N", 0.614, 0.6198, 0.9861], ["O", 0.4418, 0.8937, 0.7056], ["O", 0.9856, 0.7371, 0.6793], ["O", 0.0417, 0.3099, 0.6107], ["Ta", 0.7491, 0.3065, 0.8283], ["Ta", 0.2579, 0.094, 0.6264], ["O", 0.2875, 0.4802, 0.9627], ["O", 0.6766, 0.4611, 0.7029], ["O", 0.2558, 0.488, 0.6648], ["Ta", 0.6996, 0.7985, 0.8137], ["O", 0.0248, 0.0557, 0.8176], ["O", 0.344, 0.7008, 0.8166], ["O", 0.9383, 0.8184, 0.9698], ["O", 0.8332, 0.475, 0.6298], ["N", 0.9009, 0.001, 0.6537], ["N", 0.6074, 0.6393, 0.8097], ["O", 0.1923, 0.2114, 0.8493], ["N", 0.8603, 0.986, 0.8849], ["O", 0.2881, 0.7868, 0.4475], ["O", 0.3987, 0.0496, 0.5982], ["O", 0.217, 0.3914, 0.897], ["O", 0.4844, 0.3387, 0.6576], ["Ta", 0.9765, 0.4674, 0.5993], ["O", 0.4717, 0.4609, 0.7516], ["Ta", 0.3843, 0.8894, 0.4843], ["O", 0.2245, 0.7341, 0.7041], ["O", 0.7454, 0.0644, 0.5096], ["Ta", 0.0209, 0.6602, 0.8587], ["Ta", 0.4676, 0.287, 0.7678], ["O", 0.5127, 0.326, 0.9669], ["Ta", 0.7334, 0.6098, 0.5887], ["N", 0.2683, 0.2038, 0.5198], ["Al", 0.3274, 0.3551, 0.6447], ["Ta", 0.9457, 0.9117, 0.8415], ["Ta", 0.686, 0.0601, 0.7739], ["Ta", 0.8988, 0.4527, 0.5104], ["O", 0.702, 0.2077, 0.915], ["O", 0.5499, 0.2464, 0.5325], ["N", 0.4777, 0.7877, 0.9562], ["O", 0.1876, 0.6471, 0.8845], ["Ta", 0.882, 0.3887, 0.9132], ["O", 0.7828, 0.7539, 0.6175], ["O", 0.036, 0.1659, 0.5232], ["O", 0.8894, 0.317, 0.7925], ["N", 0.5656, 0.1568, 0.7495], ["O", 0.6184, 0.1194, 0.4145], ["O", 0.1217, 0.1314, 0.9847], ["O", 0.9391, 0.273, 0.8665], ["Al", 0.2596, 0.8387, 0.8215], ["Ta", 0.692, 0.0536, 0.8885], ["O", 0.4794, 0.7373, 0.8841], ["O", 0.8312, 0.9313, 0.7992], ["Ta", 0.5926, 0.6736, 0.9298], ["O", 0.8049, 0.0931, 0.7323], ["N", 0.1151, 0.6231, 0.9777], ["Ta", 0.621, 0.6415, 0.4853], ["O", 0.9715, 0.3003, 0.9544], ["O", 0.0714, 0.583, 0.6257], ["O", 0.0336, 0.5452, 0.8127], ["O", 0.5729, 0.6768, 0.727], ["O", 0.7485, 0.9729, 0.9506], ["Ta", 0.336, 0.3151, 0.8625], ["O", 0.2418, 0.2257, 0.6688], ["Ta", 0.6244, 0.5392, 0.7525], ["O", 0.7213, 0.8461, 0.6951], ["O", 0.6335, 0.373, 0.7931], ["Ta", 0.6455, 0.3956, 0.6519]]}, "structure_after_r2scan": {"lattice_angstrom": [[10.88, 0.0, 0.0], [0.0, 10.88, 0.0], [0.0, 0.0, 33.347]], "sites_fractional": [["Si", 0.9739, 0.9791, 0.4061], ["Si", 0.2729, 0.2707, 0.4043], ["Si", 0.0238, 0.517, 0.4133], ["Si", 0.2252, 0.7271, 0.4076], ["Si", 0.5194, 0.0215, 0.3998], ["Si", 0.7201, 0.2269, 0.4057], ["Si", 0.4729, 0.4767, 0.409], ["Si", 0.7679, 0.7787, 0.4053], ["Si", 0.1235, 0.3788, 0.3686], ["Si", 0.3734, 0.1284, 0.3635], ["Si", 0.1216, 0.8731, 0.3678], ["Si", 0.3712, 0.6227, 0.3683], ["Si", 0.6209, 0.3776, 0.368], ["Si", 0.8726, 0.127, 0.3675], ["Si", 0.6262, 0.875, 0.3634], ["Si", 0.8751, 0.6203, 0.3717], ["Si", 0.0004, 0.2514, 0.3272], ["Si", 0.2466, 0.9973, 0.3262], ["Si", 0.997, 0.7462, 0.3272], ["Si", 0.2487, 0.4994, 0.326], ["Si", 0.5017, 0.2529, 0.3248], ["Si", 0.752, 0.0027, 0.3247], ["Si", 0.497, 0.7462, 0.3263], ["Si", 0.7504, 0.5009, 0.3279], ["Si", 0.125, 0.125, 0.2855], ["Si", 0.375, 0.375, 0.2855], ["Si", 0.125, 0.625, 0.2855], ["Si", 0.375, 0.875, 0.2855], ["Si", 0.625, 0.125, 0.2855], ["Si", 0.875, 0.375, 0.2855], ["Si", 0.625, 0.625, 0.2855], ["Si", 0.875, 0.875, 0.2855], ["Si", 0.0, 0.0, 0.2447], ["Si", 0.25, 0.25, 0.2447], ["Si", 0.0, 0.5, 0.2447], ["Si", 0.25, 0.75, 0.2447], ["Si", 0.5, 0.0, 0.2447], ["Si", 0.75, 0.25, 0.2447], ["Si", 0.5, 0.5, 0.2447], ["Si", 0.75, 0.75, 0.2447], ["Si", 0.125, 0.375, 0.2039], ["Si", 0.375, 0.125, 0.2039], ["Si", 0.125, 0.875, 0.2039], ["Si", 0.375, 0.625, 0.2039], ["Si", 0.625, 0.375, 0.2039], ["Si", 0.875, 0.125, 0.2039], ["Si", 0.625, 0.875, 0.2039], ["Si", 0.875, 0.625, 0.2039], ["Si", 0.0, 0.25, 0.1631], ["Si", 0.25, 0.0, 0.1631], ["Si", 0.0, 0.75, 0.1631], ["Si", 0.25, 0.5, 0.1631], ["Si", 0.5, 0.25, 0.1631], ["Si", 0.75, 0.0, 0.1631], ["Si", 0.5, 0.75, 0.1631], ["Si", 0.75, 0.5, 0.1631], ["Si", 0.125, 0.125, 0.1223], ["Si", 0.375, 0.375, 0.1223], ["Si", 0.125, 0.625, 0.1223], ["Si", 0.375, 0.875, 0.1223], ["Si", 0.625, 0.125, 0.1223], ["Si", 0.875, 0.375, 0.1223], ["Si", 0.625, 0.625, 0.1223], ["Si", 0.875, 0.875, 0.1223], ["Si", 0.0012, 0.9968, 0.0794], ["Si", 0.2515, 0.2499, 0.0815], ["Si", 0.9985, 0.4967, 0.0813], ["Si", 0.2481, 0.7564, 0.0829], ["Si", 0.4982, 0.0001, 0.0807], ["Si", 0.7596, 0.244, 0.082], ["Si", 0.499, 0.4997, 0.083], ["Si", 0.7544, 0.7468, 0.0809], ["Si", 0.1259, 0.3737, 0.0407], ["Si", 0.3704, 0.1249, 0.039], ["Si", 0.1308, 0.8738, 0.0382], ["Si", 0.3735, 0.6314, 0.0446], ["Si", 0.6327, 0.3747, 0.0463], ["Si", 0.8777, 0.1208, 0.0361], ["Si", 0.6292, 0.8745, 0.0413], ["Si", 0.8768, 0.6182, 0.0388], ["Si", 0.0264, 0.2303, 0.9977], ["Si", 0.2316, 0.0216, 0.9951], ["Si", 0.0207, 0.7277, 0.9999], ["Si", 0.2303, 0.5297, 0.0057], ["Si", 0.5302, 0.232, 0.0077], ["Si", 0.7248, 0.0149, 0.997], ["Si", 0.5165, 0.7324, 0.0045], ["Si", 0.7263, 0.5087, 0.0004], ["Ta", 0.8624, 0.8269, 0.6619], ["Ta", 0.1379, 0.5988, 0.6801], ["Al", 0.8625, 0.8492, 0.9273], ["N", 0.744, 0.3987, 0.8761], ["N", 0.306, 0.2673, 0.5953], ["O", 0.0059, 0.2278, 0.6978], ["O", 0.6549, 0.6624, 0.5415], ["O", 0.8217, 0.5219, 0.7634], ["O", 0.0987, 0.2952, 0.7726], ["O", 0.6203, 0.1217, 0.9919], ["N", 0.9913, 0.5199, 0.9023], ["N", 0.6164, 0.5091, 0.6114], ["N", 0.8864, 0.5573, 0.5574], ["Ta", 0.6106, 0.3565, 0.9216], ["Ta", 0.4137, 0.1595, 0.5496], ["Al", 0.5915, 0.8246, 0.7225], ["Ta", 0.0434, 0.2143, 0.8238], ["O", 0.1242, 0.6258, 0.4231], ["O", 0.7572, 0.5294, 0.4864], ["O", 0.5319, 0.011, 0.9077], ["O", 0.1056, 0.7936, 0.8286], ["N", 0.703, 0.1264, 0.8332], ["Ta", 0.2851, 0.8915, 0.7171], ["O", 0.2801, 0.8875, 0.773], ["Ta", 0.3996, 0.8986, 0.9161], ["O", 0.4138, 0.2199, 0.8176], ["O", 0.8719, 0.7225, 0.8328], ["O", 0.5249, 0.5345, 0.4516], ["Ta", 0.98, 0.4558, 0.7672], ["O", 0.4409, 0.0086, 0.5217], ["N", 0.2976, 0.9709, 0.9526], ["O", 0.0263, 0.0359, 0.4476], ["N", 0.7542, 0.4395, 0.9532], ["O", 0.374, 0.3698, 0.422], ["Ta", 0.1655, 0.524, 0.9269], ["Ta", 0.7115, 0.2182, 0.5039], ["O", 0.2222, 0.9531, 0.4968], ["O", 0.2131, 0.197, 0.4417], ["O", 0.4613, 0.9628, 0.4408], ["O", 0.9859, 0.785, 0.8928], ["O", 0.7497, 0.2323, 0.6538], ["Ta", 0.4686, 0.6113, 0.8428], ["N", 0.6255, 0.8881, 0.7721], ["O", 0.1383, 0.0841, 0.5919], ["O", 0.6532, 0.8817, 0.8558], ["O", 0.3245, 0.2699, 0.7417], ["Ta", 0.1403, 0.2506, 0.562], ["O", 0.2488, 0.9685, 0.6649], ["O", 0.3124, 0.9001, 0.8664], ["O", 0.5414, 0.5135, 0.9012], ["O", 0.4825, 0.7513, 0.4979], ["Ta", 0.1461, 0.1009, 0.4841], ["Ta", 0.8653, 0.1377, 0.6824], ["O", 0.8722, 0.8762, 0.4195], ["N", 0.0639, 0.5035, 0.7208], ["O", 0.753, 0.276, 0.4504], ["N", 0.8305, 0.3135, 0.5315], ["O", 0.7452, 0.7349, 0.9177], ["O", 0.3842, 0.4551, 0.8377], ["O", 0.9846, 0.4578, 0.4564], ["O", 0.1815, 0.0545, 0.7312], ["O", 0.4778, 0.2701, 0.8924], ["Ta", 0.1706, 0.2154, 0.7219], ["O", 0.6946, 0.7445, 0.4473], ["O", 0.0695, 0.4085, 0.5439], ["N", 0.6152, 0.6156, 0.9871], ["O", 0.4505, 0.8846, 0.7072], ["O", 0.9915, 0.7294, 0.6798], ["O", 0.0459, 0.3034, 0.6108], ["Ta", 0.7552, 0.2959, 0.8306], ["Ta", 0.2682, 0.0938, 0.6261], ["O", 0.2961, 0.4784, 0.9643], ["O", 0.6832, 0.4528, 0.702], ["O", 0.2634, 0.4865, 0.6641], ["Ta", 0.7059, 0.7896, 0.8148], ["O", 0.0323, 0.0475, 0.819], ["O", 0.3515, 0.695, 0.8159], ["O", 0.9447, 0.8134, 0.9697], ["O", 0.8384, 0.4612, 0.6303], ["N", 0.9086, 0.9946, 0.6556], ["N", 0.6149, 0.6299, 0.8104], ["O", 0.1949, 0.2162, 0.8464], ["N", 0.8635, 0.9733, 0.8844], ["O", 0.29, 0.7829, 0.4471], ["O", 0.4081, 0.0481, 0.5978], ["O", 0.2259, 0.3804, 0.8995], ["O", 0.492, 0.3337, 0.6566], ["Ta", 0.9801, 0.4609, 0.5992], ["O", 0.4828, 0.4496, 0.7515], ["Ta", 0.3858, 0.8853, 0.4832], ["O", 0.2311, 0.7324, 0.7035], ["O", 0.748, 0.0644, 0.5089], ["Ta", 0.028, 0.6487, 0.8598], ["Ta", 0.4751, 0.2773, 0.7695], ["O", 0.5174, 0.3196, 0.9675], ["Ta", 0.7369, 0.6093, 0.5873], ["N", 0.2696, 0.1986, 0.5204], ["Al", 0.3351, 0.3533, 0.6441], ["Ta", 0.9537, 0.9017, 0.8418], ["Ta", 0.6915, 0.0519, 0.7752], ["Ta", 0.9011, 0.452, 0.5095], ["O", 0.7099, 0.2008, 0.9151], ["O", 0.5518, 0.2464, 0.5307], ["N", 0.4802, 0.7791, 0.9562], ["O", 0.1944, 0.6359, 0.8857], ["Ta", 0.885, 0.3834, 0.9148], ["O", 0.7903, 0.751, 0.6166], ["O", 0.0383, 0.1611, 0.5232], ["O", 0.893, 0.3034, 0.7938], ["N", 0.5688, 0.1449, 0.7504], ["O", 0.6178, 0.1212, 0.4169], ["O", 0.1258, 0.1262, 0.9837], ["O", 0.9417, 0.2649, 0.8672], ["Al", 0.2654, 0.8314, 0.8218], ["Ta", 0.6959, 0.0434, 0.8909], ["O", 0.4839, 0.7273, 0.8844], ["O", 0.8383, 0.9205, 0.7998], ["Ta", 0.597, 0.6643, 0.9302], ["O", 0.8102, 0.0872, 0.7339], ["N", 0.1192, 0.6165, 0.9788], ["Ta", 0.6217, 0.6406, 0.4842], ["O", 0.9781, 0.2982, 0.9556], ["O", 0.0752, 0.5768, 0.6255], ["O", 0.0401, 0.5362, 0.8129], ["O", 0.5883, 0.6673, 0.7288], ["O", 0.7523, 0.9681, 0.9503], ["Ta", 0.3415, 0.3097, 0.8629], ["O", 0.252, 0.2255, 0.6697], ["Ta", 0.6365, 0.5264, 0.7532], ["O", 0.7278, 0.8402, 0.695], ["O", 0.64, 0.3616, 0.7945], ["Ta", 0.6543, 0.3897, 0.6509]]}, "definitions": "The barrier for holes is the channel's valence edge less the insulator's, and that for electrons is the insulator's conduction edge less the channel's. By our own rule, the glass's valence edge passes over one filled level for every 20 anions, which in oxides usually puts it 0.2 to 0.7 eV under the highest, and with nitrogen can put it further. Its conduction edge passes over up to as many empty levels that are spread over fewer than ten atoms.", "run_times": ["r²SCAN and HSE06 on the channel's crystal in our DFT code (8 atoms): 26 s on 16 vCPUs (Intel Xeon).", "melt, quench and vibrations of the glass with PET-MAD, 6 runs (102 atoms): 2,300 to 2,448 s each on 4 vCPUs (AMD EPYC).", "r²SCAN relaxation of the glass in our DFT code, 6 runs (102 atoms): 252 to 1,337 s each on 16 vCPUs (AMD EPYC, Intel Xeon).", "levels of the glass in our DFT code, once with HSE06 and twice with dielectric-dependent PBE0, 6 runs (102 atoms): 304 to 1,390 s each on 16 vCPUs (AMD EPYC, Intel Xeon).", "melt and quench of the insulator on the channel with PET-MAD, 10 runs (220 atoms): 478 to 1,344 s each on 16 vCPUs (AMD EPYC, Intel Xeon).", "r²SCAN relaxation of the stack in our DFT code, 10 runs (220 atoms): 142 to 582 s each on 16 vCPUs (AMD EPYC, Intel Xeon)."]}